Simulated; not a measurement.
{"formula": "TiCoNiSi", "space_group": "F-43m", "property": "Bader charges", "method": {"name": "r²SCAN, with Bader's analysis of the density", "program": "our DFT code", "known_error": "In our tests on over 100 crystals, our DFT code's and VASP's mean charges of an element differed by 0.01 e in the median, and by about 0.3 e at most, in perchlorates, where our DFT code's match a calculation with all the electrons."}, "notes": ["A Bader charge is not an oxidation state: in a salt it's usually smaller, and in an alloy it also counts how the atoms share the space.", "Our own script averages the atoms' charges, and gives any maximum of the density on a bond between two like atoms of a non-metal or metalloid to those atoms.", "Electrons between the atoms, as in an electride, count as an atom's unless the density has a maximum there.", "The remaining notes are on the crystal's structure and ground state.", "r²SCAN puts the magnetic metals Cr, Fe and Co too low in energy beside many of their compounds, so one that has been made can seem unstable, most of all where that element is among its competing phases.", "r²SCAN can give a metal moments that are too large, or that the real one lacks, and can choose the wrong order."], "caution": "The crystal's structure or ground state is in some doubt; see the notes after the results.", "structure": {"cell": {"a": 5.741}, "sites": [["Ti", "4a", 0, 0, 0], ["Co", "4c", 0.25, 0.25, 0.25], ["Ni", "4d", 0.75, 0.75, 0.75], ["Si", "4b", 0.5, 0.5, 0.5]], "relaxed_in": "r²SCAN", "starting_structure": "a calculated one from the Open Quantum Materials Database"}, "values": {"mean_charges_e": {"Ti": 1.39, "Co": -0.55, "Ni": -0.6, "Si": -0.24}, "mean_basin_volumes_Å3": {"Ti": 8.9, "Co": 12.5, "Ni": 12.3, "Si": 13.6}}, "ground_state": {"method": "r²SCAN", "program": "our DFT code", "energy_above_hull_meV_per_atom": 116, "magnetic_order": "antiferromagnetic"}, "notes_on_the_results": {"notes": ["The remaining notes are on the crystal's structure and ground state.", "In its magnetic order, a distortion strains the crystal by up to 0.7% and shifts atoms by up to 0.04 Å, which is averaged out in the structure that is given."]}, "run_times": {"this_property": ["Our DFT code, r²SCAN single point with Bader charges (8 atoms, 864 k-points, spin-polarised): 95 s on 4 vCPUs (Intel Xeon)."]}}